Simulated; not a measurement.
{"formula": "RbGaCl4", "space_group": "Pnma", "property": "dielectric response", "method": {"name": "r²SCAN perturbation theory for the field, and r²SCAN+rVV10 finite displacements for the vibrations, at 0 K", "program": "dft", "known_error": "In our tests against measurements, in r²SCAN, electronic permittivities of main-group and closed-shell compounds were typically 4% too high (65 crystals)."}, "notes": ["The indices and the reflectance, at normal incidence, hold well below the gap and above the vibrations, and the polarisability is by Clausius and Mossotti's relation. A single permittivity is a mean over directions, and the single index and the reflectance follow from the mean electronic permittivity. The principal indices are listed lowest first, and the birefringence is their spread.", "Tensors have x along a and y in the plane of a and b, and a Born tensor is that of the atom at its site's listed position, with a row for each direction of the field. An element's sites are numbered in the structure's order.", "The listed frequencies are harmonic, at Γ and transverse, with each degenerate set given once, and a negative one is imaginary. Stability away from Γ wasn't calculated.", "The remaining notes are on the crystal's structure and ground state.", "The gap of a halide in r²SCAN+rVV10 is typically 25 to 35% too narrow, by our tests."], "values": {"static_permittivity": null, "electronic_permittivity": 2.56, "ionic_permittivity": null, "refractive_index": 1.6, "principal_refractive_indices": [1.594, 1.6, 1.601], "birefringence": 0.007, "reflectance_below_the_gap": 0.053, "electronic_polarisability_Å3_per_formula_unit": 14.4, "static_permittivity_tensor": null, "electronic_permittivity_tensor": [[2.56, 0, 0], [0, 2.56, 0], [0, 0, 2.54]], "born_charges_e": [{"site": "Rb", "mean": 1.29, "tensor": [[1.35, 0, -0.08], [0, 1.26, 0], [-0.07, 0, 1.25]]}, {"site": "Ga", "mean": 2.42, "tensor": [[2.43, 0, 0.11], [0, 2.46, 0], [-0.05, 0, 2.39]]}, {"site": "Cl1", "mean": -0.9, "tensor": [[-1.11, 0, 0.34], [0, -0.64, 0], [0.44, 0, -0.96]]}, {"site": "Cl2", "mean": -0.92, "tensor": [[-1.29, 0, 0.49], [0, -0.6, 0], [0.46, 0, -0.88]]}, {"site": "Cl3", "mean": -0.94, "tensor": [[-0.69, -0.01, -0.02], [-0.01, -1.24, 0.43], [0.02, 0.39, -0.9]]}], "infrared_active_frequencies_cm-1": [-27, 17, 26, 48, 55, 59, 63, 73, 74, 83, 94, 114, 120, 121, 141, 149, 149, 160, 166, 348, 355, 366, 374, 381, 391, 400], "permittivity_that_each_adds": null, "other_optical_frequencies_cm-1": [-17, -14, 14, 23, 33, 33, 35, 39, 43, 44, 50, 51, 59, 61, 62, 62, 65, 68, 70, 76, 89, 94, 115, 118, 125, 127, 127, 136, 148, 150, 151, 159, 159, 168, 349, 353, 366, 373, 374, 375, 385, 386, 400], "highest_polar_longitudinal_frequency_cm-1": 410}, "structure": {"cell": {"a": 10.961, "b": 6.985, "c": 9.237}, "sites": [["Rb", "4c", 0.1835, 0.25, 0.181], ["Ga", "4c", 0.0696, 0.25, 0.6892], ["Cl", "4c", 0.2321, 0.25, 0.5541], ["Cl", "4c", 0.4012, 0.25, 0.9349], ["Cl", "8d", 0.077, -0.0008, 0.8298]], "relaxed_in": "r²SCAN+rVV10", "starting_structure": "a measured one from the Crystallography Open Database"}, "ground_state": {"method": "r²SCAN+rVV10", "program": "dft", "energy_above_hull_meV_per_atom": 0, "magnetic_order": "none"}, "notes_on_the_results": {"notes": ["The static permittivity is too unsure to count as a result. A vibration at Γ is imaginary, at 27i cm⁻¹, so in r²SCAN+rVV10 the crystal would distort, unless zero-point motion or heat holds it. The ions' response holds only at a minimum. Moving the atoms along the vibration at 27i cm⁻¹ would lower the space group to Pna2_1. From the electrons and the real vibrations alone, the static permittivity would be 7.66 along a, 5.19 along b and 7.87 along c, with a mean of 6.91. That leaves out a polar vibration that came out imaginary or at zero, so a real crystal's value may be far higher for a field along that vibration's dipole.", "The lowest optical vibration's kinetic energy is 78% Cl and 21% Rb, and the highest one's 64% Cl and 36% Ga.", "By site, the lowest vibration's kinetic energy is 37% Cl3, 25% Cl2, 21% Rb and 15% Cl1.", "The structure's symmetry forbids piezoelectricity."]}, "run_times": {"this_property": ["r²SCAN+rVV10 finite-difference Γ-point phonons with their ground state (24 atoms, 16 k-points): 3.0 min on 16 vCPUs (AMD EPYC).", "r²SCAN DFPT permittivity and Born charges with their ground state (24 atoms, 16 k-points, further k-points of its own for the field's response): 37 s on 16 vCPUs (AMD EPYC).", "Together these used 57 vCPU-minutes."]}}